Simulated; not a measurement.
{"formula": "NiV2O6", "space_group": "Pbcn", "property": "a calculation that gave no result", "of": {"calculation": "magnetocrystalline anisotropy", "settings": {"functional": "r2SCAN", "self-consistent": false}}, "method": {"name": "magnetocrystalline anisotropy, for the crystal as relaxed in r²SCAN+U (U = 2.4 eV on Ni and 1 eV on V)", "program": "dft"}, "notes": ["The remaining notes are on the crystal's structure and ground state.", "In our tests on oxides of divalent Mn or Ni, the gap in r²SCAN with a U was mostly too narrow, by up to 1.8 eV.", "r²SCAN+U can choose the wrong magnetic order, or give one to a crystal that really has none."], "caution": "The crystal's structure or ground state is in some doubt; see the notes after the results.", "structure": {"cell": {"a": 13.379, "b": 5.531, "c": 4.788}, "sites": [["Ni", "4c", 0, 0.1625, 0.25], ["V", "8d", 0.1618, 0.3191, 0.7443], ["O", "8d", 0.0829, 0.1254, 0.9003], ["O", "8d", 0.0966, 0.3945, 0.4389], ["O", "8d", 0.2463, 0.3668, 0.0913]], "relaxed_in": "r²SCAN+U (U = 2.4 eV on Ni and 1 eV on V)", "starting_structure": "a calculated one from the Materials Cloud three-dimensional crystals database, as copied in the data set Massive Atomic Diversity"}, "ground_state": {"method": "r²SCAN+U", "program": "dft", "energy_above_hull_meV_per_atom": 7, "magnetic_order": "ferromagnetic", "kind_of_order_is_decided_in_this_method": false}, "notes_on_the_results": {"notes": ["The anisotropy is not settled, since the spins' response to spin–orbit coupling comes out unstable. An unstable response may be the method's fault, or the calculated collinear order may be no minimum.", "The remaining notes are on the crystal's structure and ground state.", "The crystal lies 7 meV per atom above another structure of this formula, a measured one (COD 2002496) in space group P-1.", "The magnetic order is undecided, since the lowest states are too close to rank with confidence."]}, "run_times": {"this_calculation": ["r²SCAN single point with force-theorem magnetic anisotropy, stopped by an error, 3 runs (36 atoms, 24 k-points, spin-polarised): 34 s to 2.4 min each on 16 vCPUs, summing to 4.4 min."]}}